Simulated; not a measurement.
{"formula": "C12H12ErNaO12", "space_group": "C222_1", "property": "refractive index and optical absorption", "method": {"name": "r²SCAN+rVV10 by independent particles, moved to HSE06's gap, without excitons, local fields, phonons or spin–orbit coupling", "program": "our DFT code", "known_error": "We have no test with 4f electrons held in the core, and in our tests on 54 other crystals with direct gaps over 1.2 eV, it missed the refractive index measured below the gap by 3% on average."}, "notes": ["Local fields would lower the index and the absorption most for light polarised perpendicular to its layers. In our tests on four layered semiconductors, that index less the one within the layers was 0.2 to 0.6 too high, so a large birefringence may be half the real one, and a small one many times too small or of the wrong sign. The 4f electrons of Er are held in the core, so every transition from or to them is missing, and the real crystal can absorb light below these onsets.", "The onsets share the error of HSE06's gap. In our tests on six semiconductors with 4f electrons in the core, HSE06's gap was narrower than the measured one, mostly an edge of absorption, by 0.35 eV on average and by up to 0.6.", "Coordinates of k are in the reciprocal axes of the conventional cell.", "The remaining notes are on the crystal's structure and ground state.", "Er is calculated as trivalent, with its 4f electrons held in the core, so their moment and levels are left out. Its PAW file is pslibrary's, regenerated with an added f projector that was set by agreement with VASP.", "The gap in r²SCAN+rVV10 is usually too narrow, but the 4f levels that are left out, above all Pr's and Tb's, can really lie inside a wide gap, and make the real one narrower still."], "values": {"refractive_index_at_long_wavelengths": 1.68, "electronic_permittivity": 2.83, "refractive_index_at_589_nm": 1.72, "refractive_index_at_589_nm_by_polarisation": {"along a": 1.73, "along b": 1.83, "along c": 1.58}, "birefringence_at_long_wavelengths": 0.205, "birefringence_at_589_nm": 0.243, "abbe_number": 26, "onset_of_direct_absorption_at_1_per_μm_eV": 4.46, "onset_above_band_gap_eV": 0.7, "onset_of_direct_absorption_at_10_per_μm_eV": 4.5, "direct_absorption_at_589_nm_per_μm": 0, "efficiency_of_an_ideal_solar_cell_0.5_μm_thick_by_direct_absorption_percent": 0.0}, "structure": {"cell": {"a": 6.766, "b": 30.216, "c": 7.345}, "sites": [["Na", "4b", 0, 0.1425, 0.25], ["Er", "4b", 0, 0.6959, 0.25], ["H", "8c", 0.1208, 0.1036, 0.5956], ["H", "8c", 0.108, 0.0981, 0.9121], ["H", "8c", 0.1096, 0.3501, 0.387], ["H", "8c", 0.1837, 0.0524, 0.2435], ["H", "8c", 0.1838, 0.0299, 0.7612], ["H", "8c", 0.2234, 0.2923, 0.2288], ["C", "4b", 0, 0.4158, 0.25], ["C", "4b", 0, 0.4651, 0.25], ["C", "4b", 0, 0.5571, 0.25], ["C", "4b", 0, 0.6061, 0.25], ["C", "8c", 0.0919, 0.2872, 0.3126], ["C", "8c", 0.11, 0.2435, 0.4128], ["C", "8c", 0.1785, 0.4883, 0.2561], ["C", "8c", 0.179, 0.4659, 0.7458], ["O", "8c", 0.01, 0.1006, 0.5131], ["O", "8c", 0.0447, 0.2421, 0.5719], ["O", "8c", 0.0764, 0.321, 0.4462], ["O", "8c", 0.1595, 0.3954, 0.2854], ["O", "8c", 0.1617, 0.3727, 0.7565], ["O", "8c", 0.1859, 0.2109, 0.3307]], "relaxed_in": "r²SCAN+rVV10", "starting_structure": "a measured one from the Crystallography Open Database"}, "ground_state": {"method": "r²SCAN+rVV10", "program": "our DFT code", "energy_above_hull_meV_per_atom": 131, "magnetic_order_without_4f_moments": "none"}, "notes_on_the_results": {"notes": ["Every transition is moved up by 0.72 eV, which makes the least direct gap 3.76 eV, as in HSE06. That is also its band gap.", "The transition across r²SCAN+rVV10's least direct gap, at the zone-boundary point k = (0, 1, 0), is forbidden or nearly so: its Kane energy 2|p|²/m is under 0.01 eV. The first transition at that point whose mean Kane energy is 1 eV or more lies 1.06 eV higher.", "Direct absorption that is under 1 per μm, but can still matter in a thick piece, begins at the least direct gap of 3.76 eV.", "Some polarisation reaches 1 per μm at 4.45 eV, and at 5.06 eV all of them do, a spread of 0.61 eV. By axis, it is first reached at 4.45 eV along a, 4.48 eV along b and 5.06 eV along c.", "Up to 11 eV, the mean ε₂, smoothed by 0.1 eV, has 6 peaks, of which the lowest in energy and the most prominent are 4.1 at 4.8 eV, 3.1 at 6.2 eV, 1.5 at 7.9 eV and 1.8 at 10.3 eV."]}, "run_times": {"this_property": ["Our DFT code, HSE06 single point with band energies (76 atoms, 9 k-points, bands at 5 k-points): 7.9 min on 16 vCPUs (AMD EPYC).", "Our DFT code, r²SCAN+rVV10 single point with independent-particle optics (76 atoms, 20 k-points, 10-point k-mesh for the optics, 344 bands, k·p interpolation between the k-points): 84 s on 16 vCPUs (AMD EPYC).", "Our DFT code, r²SCAN+rVV10 single point with independent-particle optics (76 atoms, 20 k-points, 1 k-point for the optics, 116 empty bands): 65 s on 16 vCPUs (AMD EPYC).", "Together these used 2.8 vCPU-hours."]}}